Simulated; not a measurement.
{"formula": "Pd5Cu", "space_group": "Cmmm", "property": "relaxed structure and formation energy", "method": {"name": "r²SCAN", "program": "dft", "known_error": "On alloys and other crystals with few anions or none in our tests, it missed measured formation enthalpies by 0.05 eV per atom and volumes by 1.5% on average. Its competing phases and elements may have used any of our builds. Put on one zero, their energies agreed within 0.13 meV per atom in nine of ten, but about one magnetic run in fifty ended in another state."}, "notes": ["A learned potential took the relaxation's first steps, and DFT finished it. No distortion of lower symmetry was looked for, except any that an order of spins or orbitals brings, so the crystal may be unstable against one.", "The hull is built from a list of measured and predicted phases of these elements, in the same method. Most of those were relaxed by a learned potential and then loosely by DFT, which in a few left the potential's cell as it was.", "In our tests the cohesive energies of 22 transition metals missed by 0.4 eV per atom on average, and a compound carries its elements' errors in proportion.", "The states at the Fermi level are averaged over about 0.1 eV.", "A label such as Pd1 counts that element's sites, in the structure's order.", "The formation energy is relative to fcc Pd (ferromagnetic in r²SCAN, unlike the real metal; the moments lower that metal by about 10 meV per Pd atom) and fcc Cu.", "Our list of phases has no other structure of this formula, so none was compared."], "caution": "Some of these results are doubtful; see the notes after them.", "structure": {"cell": {"a": 3.847, "b": 11.648, "c": 3.858}, "sites": [["Pd", "2a", 0, 0, 0], ["Pd", "4i", 0, 0.3359, 0], ["Pd", "4j", 0, 0.1627, 0.5], ["Cu", "2c", 0.5, 0, 0.5]], "relaxed_in": "r²SCAN", "before_relaxation": {"source": "a calculated one from the Alexandria database", "space_group": "Cmmm", "cell": {"a": 3.893, "b": 11.806, "c": 3.895}, "sites": [["Pd", "2a", 0, 0, 0], ["Pd", "4i", 0, 0.3356, 0], ["Pd", "4j", 0, 0.1629, 0.5], ["Cu", "2c", 0.5, 0, 0.5]]}}, "values": {"formation_energy_eV_per_atom": -0.041, "energy_above_hull_meV_per_atom": 0, "cohesive_energy_eV_per_atom": 4.11, "band_gap_eV": 0.0, "states_at_fermi_level_per_eV_per_atom": 1.26, "unenhanced_sommerfeld_coefficient_mJ_per_K2_per_mol_of_atoms": 2.98, "density_g_per_cm3": 11.44, "volume_Å3_per_atom": 14.41, "magnetic_order": "ferromagnetic", "kind_of_order_is_decided_in_this_method": false, "net_moment_μB_per_formula_unit": 0.69, "dimensions_of_bonding": 3, "is_polar": false, "nearest_neighbours_Å": {"Pd–Cu": 2.7, "Pd–Pd": 2.7}, "neighbours": {"Pd1": "8 Pd (4 at 2.70 and 4 at 2.71 Å) and 4 Cu at 2.72 Å [cuboctahedron]", "Pd2": "10 Pd at 2.71 to 2.79 Å and 2 Cu at 2.72 Å [cuboctahedron]", "Pd3": "2 Cu at 2.70 Å and 10 Pd at 2.70 to 2.80 Å [cuboctahedron]", "Cu": "12 Pd (4 at 2.70 and 8 at 2.72 Å) [cuboctahedron]"}, "shortest_distances_of_other_pairs_Å": {"Cu–Cu": 3.85}, "lowest_mixture_of_other_formulas": [{"formula": "Pd", "share_of_atoms": 0.667}, {"formula": "PdCu", "space_group": "Pm-3m", "share_of_atoms": 0.333, "formation_energy_eV_per_atom": -0.124, "structure_is_from": "the Materials Project"}], "energy_above_that_mixture_meV_per_atom": 0}, "notes_on_the_results": {"notes": ["The relaxed crystal is itself among the listed phases, one from Alexandria.", "The magnetic order is undecided, since the lowest states are too close to rank with confidence. DFT often gives a metal weak moments that the real one lacks, so this one's may not be real."]}, "run_times": {"relaxation_and_ground_state": ["The learned potential PET-MAD, first guess at the structure, which DFT may not use (6 atoms): 8 s on 4 vCPUs (Intel Xeon).", "r²SCAN single point, 25 runs: from 10 s (6 atoms, 120 k-points, spin-polarised) to 2.2 min (12 atoms, 189 k-points, spin-polarised, light settings) on 4 vCPUs (Intel Xeon), summing to 21 min.", "r²SCAN single point, 12 runs (12 atoms, spin-polarised, light settings): from 21 s (270 k-points) to 65 s (216 k-points) on 16 vCPUs (Intel Xeon), summing to 6.9 min.", "r²SCAN relaxation, 4 runs (6 atoms): from 11 s (972 k-points, 5 steps) to 18 s (972 k-points, spin-polarised, 4 steps) on 16 vCPUs (Intel Xeon), summing to 56 s.", "r²SCAN single point with band energies (6 atoms, 972 k-points, bands at 375 k-points, spin-polarised): 14 s on 16 vCPUs (Intel Xeon).", "Together these used 3.6 vCPU-hours."]}}